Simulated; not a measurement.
{"what_changes": "both electrodes", "about": "These values are gathered from the members' own records, and the series may have further members that aren't given here. A pair of members is compared in the methods that have both. The methods disagree on it if two put it in opposite orders, each by more than any stated margin, and it's otherwise too close to tell if one is within that margin. Signs are counted likewise. A percentage is null where the mean size is within the margin. Agreement between methods doesn't show that they're right.", "quantities": [{"quantity": "the electron barrier at the top electrode, with the polarisation pointing towards it, with HSE06's band edges, in eV", "methods_and_checks": ["Each is a shorted, periodic stack at 0 K, relaxed in r²SCAN+rVV10 in VASP from one domain, with interfaces that the learned potential PET-MAD proposed. The other methods are single points on that structure. The electrodes are strained onto the film, by amounts and in cells that can differ between members. An alloy is one ordered arrangement. A stack with an electrode of pure Fe, Co or Ni has collinear spin, and any other has no spin, even if it's magnetic. A barrier is the distance from the Fermi level to the film's band edge, extrapolated to its outermost cations along the straight line of the electrostatic potential at its middle's atoms, whose slope is the field. In a polar (001) fluorite that line is fitted with a tail from each face, which falls to 31% a plane, so its field is the one that the middle would have without the faces' distortions. The values with HSE06's edges are r²SCAN+rVV10's, moved by HSE06's shift of the edge in the film's bulk, so for one bulk their changes are r²SCAN+rVV10's own. These ideal interfaces miss our marks against measured ones, which are rough, oxidised and full of defects. Our 52 barriers with HSE06's edges are a mean of 0.6 eV (28%) off, counting three that we couldn't calculate as wholly wrong, and their changes between electrodes 0.47 eV (94%), with 71% of signs right. In GaN the Fermi level always came out too near the valence band, by up to 1.2 eV. In our own tests, HSE06 in the whole stack differed from its edges alone by a mean of 0.15 eV, and by up to 0.7 (25%). An electrode twice as thick moved two stacks' barriers by up to 0.07 eV (3%), and Quantum ESPRESSO matched VASP's PBEsol barriers to a mean of 0.01 eV (under 1%). Faces of nearly the same energy can have very different barriers, and the search can miss a lower one. Between HfO₂, Hf₀.₅Zr₀.₅O₂ and ZrO₂ on one electrode, beyond the usual shift between those films, 30% of the barriers differed by over 0.25 eV (14% of their mean), and the worst by 2.5 eV, which can reverse the change on switching. So such a difference may come from the face that was found, and not from the film or electrode."], "members": [{"member": "Ir(111)", "note": "Its cell has 45 Å², with an electrode strained by up to 2%.", "HSE06's edges on r²SCAN+rVV10's line-up": 2.16}, {"member": "Pt(111)", "note": "Its cell has 45 Å², with an electrode strained by up to 3%. It has doubts on a distorted electrode and the k-mesh.", "HSE06's edges on r²SCAN+rVV10's line-up": 2.6}, {"member": "Rh(111)", "note": "Its cell has 45 Å², with an electrode strained by up to 3%.", "HSE06's edges on r²SCAN+rVV10's line-up": 2.14}, {"member": "Ru(0001)", "note": "Its cell has 45 Å², with an electrode strained by up to 3%.", "HSE06's edges on r²SCAN+rVV10's line-up": 2.04}]}, {"quantity": "the electron barrier at the top electrode, with the polarisation pointing towards it, in eV", "methods_and_checks": ["Each is a shorted, periodic stack at 0 K, relaxed in r²SCAN+rVV10 in VASP from one domain, with interfaces that the learned potential PET-MAD proposed. The other methods are single points on that structure. The electrodes are strained onto the film, by amounts and in cells that can differ between members. An alloy is one ordered arrangement. A stack with an electrode of pure Fe, Co or Ni has collinear spin, and any other has no spin, even if it's magnetic. A barrier is the distance from the Fermi level to the film's band edge, extrapolated to its outermost cations along the straight line of the electrostatic potential at its middle's atoms, whose slope is the field. In a polar (001) fluorite that line is fitted with a tail from each face, which falls to 31% a plane, so its field is the one that the middle would have without the faces' distortions. These ideal interfaces miss our marks against measured ones, which are rough, oxidised and full of defects. Our 52 barriers with HSE06's edges are a mean of 0.6 eV (28%) off, counting three that we couldn't calculate as wholly wrong, and their changes between electrodes 0.47 eV (94%), with 71% of signs right. In GaN the Fermi level always came out too near the valence band, by up to 1.2 eV. In our own tests, HSE06 in the whole stack differed from its edges alone by a mean of 0.15 eV, and by up to 0.7 (25%). An electrode twice as thick moved two stacks' barriers by up to 0.07 eV (3%), and Quantum ESPRESSO matched VASP's PBEsol barriers to a mean of 0.01 eV (under 1%). Faces of nearly the same energy can have very different barriers, and the search can miss a lower one. Between HfO₂, Hf₀.₅Zr₀.₅O₂ and ZrO₂ on one electrode, beyond the usual shift between those films, 30% of the barriers differed by over 0.25 eV (14% of their mean), and the worst by 2.5 eV, which can reverse the change on switching. So such a difference may come from the face that was found, and not from the film or electrode."], "members": [{"member": "Ir(111)", "note": "Its cell has 45 Å², with an electrode strained by up to 2%.", "r²SCAN+rVV10": 1.74, "PBEsol": 1.49, "LDA": 1.44, "RPBE": 1.55, "TASK": 2.11}, {"member": "Pt(111)", "note": "Its cell has 45 Å², with an electrode strained by up to 3%. It has doubts on a distorted electrode and the k-mesh.", "r²SCAN+rVV10": 2.18, "PBEsol": 1.91, "LDA": 1.86, "RPBE": 1.97, "TASK": 2.59}, {"member": "Rh(111)", "note": "Its cell has 45 Å², with an electrode strained by up to 3%.", "r²SCAN+rVV10": 1.71, "PBEsol": 1.49, "LDA": 1.45, "RPBE": 1.55, "TASK": 2.06}, {"member": "Ru(0001)", "note": "Its cell has 45 Å², with an electrode strained by up to 3%.", "r²SCAN+rVV10": 1.62, "PBEsol": 1.4, "LDA": 1.35, "RPBE": 1.46, "TASK": 1.94}], "agreement": {"margin": 0.05, "all methods": {"on_each_member's_sign": {"agree": 4, "disagree": 0}, "on_each_pair's_order": {"agree": 5, "disagree": 0, "too_close_to_tell": 1}}, "PBEsol against r²SCAN+rVV10": {"on_each_member's_sign": {"agree": 4, "disagree": 0}, "on_each_pair's_order": {"agree": 5, "disagree": 0, "too_close_to_tell": 1}, "mean_difference": -0.24, "mean_absolute_difference_as_percent_of_the_mean_size": 13.2, "mean_absolute_difference_in_changes_between_members_as_percent_of_their_mean_size": 10.5}, "LDA against r²SCAN+rVV10": {"on_each_member's_sign": {"agree": 4, "disagree": 0}, "on_each_pair's_order": {"agree": 5, "disagree": 0, "too_close_to_tell": 1}, "mean_difference": -0.288, "mean_absolute_difference_as_percent_of_the_mean_size": 15.9, "mean_absolute_difference_in_changes_between_members_as_percent_of_their_mean_size": 12.3}, "RPBE against r²SCAN+rVV10": {"on_each_member's_sign": {"agree": 4, "disagree": 0}, "on_each_pair's_order": {"agree": 5, "disagree": 0, "too_close_to_tell": 1}, "mean_difference": -0.18, "mean_absolute_difference_as_percent_of_the_mean_size": 9.9, "mean_absolute_difference_in_changes_between_members_as_percent_of_their_mean_size": 10.5}, "TASK against r²SCAN+rVV10": {"on_each_member's_sign": {"agree": 4, "disagree": 0}, "on_each_pair's_order": {"agree": 5, "disagree": 0, "too_close_to_tell": 1}, "mean_difference": 0.362, "mean_absolute_difference_as_percent_of_the_mean_size": 20.0, "mean_absolute_difference_in_changes_between_members_as_percent_of_their_mean_size": 17.0}}}, {"quantity": "the electron barrier at the top electrode, with the polarisation pointing away from it, with HSE06's band edges, in eV", "methods_and_checks": ["Each is a shorted, periodic stack at 0 K, relaxed in r²SCAN+rVV10 in VASP from one domain, with interfaces that the learned potential PET-MAD proposed. The other methods are single points on that structure. The electrodes are strained onto the film, by amounts and in cells that can differ between members. An alloy is one ordered arrangement. A stack with an electrode of pure Fe, Co or Ni has collinear spin, and any other has no spin, even if it's magnetic. A barrier is the distance from the Fermi level to the film's band edge, extrapolated to its outermost cations along the straight line of the electrostatic potential at its middle's atoms, whose slope is the field. In a polar (001) fluorite that line is fitted with a tail from each face, which falls to 31% a plane, so its field is the one that the middle would have without the faces' distortions. The values with HSE06's edges are r²SCAN+rVV10's, moved by HSE06's shift of the edge in the film's bulk, so for one bulk their changes are r²SCAN+rVV10's own. These ideal interfaces miss our marks against measured ones, which are rough, oxidised and full of defects. Our 52 barriers with HSE06's edges are a mean of 0.6 eV (28%) off, counting three that we couldn't calculate as wholly wrong, and their changes between electrodes 0.47 eV (94%), with 71% of signs right. In GaN the Fermi level always came out too near the valence band, by up to 1.2 eV. In our own tests, HSE06 in the whole stack differed from its edges alone by a mean of 0.15 eV, and by up to 0.7 (25%). An electrode twice as thick moved two stacks' barriers by up to 0.07 eV (3%), and Quantum ESPRESSO matched VASP's PBEsol barriers to a mean of 0.01 eV (under 1%). Faces of nearly the same energy can have very different barriers, and the search can miss a lower one. Between HfO₂, Hf₀.₅Zr₀.₅O₂ and ZrO₂ on one electrode, beyond the usual shift between those films, 30% of the barriers differed by over 0.25 eV (14% of their mean), and the worst by 2.5 eV, which can reverse the change on switching. So such a difference may come from the face that was found, and not from the film or electrode."], "members": [{"member": "Ir(111)", "note": "Its cell has 45 Å², with an electrode strained by up to 2%.", "HSE06's edges on r²SCAN+rVV10's line-up": 2.42}, {"member": "Pt(111)", "note": "Its cell has 45 Å², with an electrode strained by up to 3%. It has doubts on a distorted electrode and the k-mesh.", "HSE06's edges on r²SCAN+rVV10's line-up": 2.48}, {"member": "Rh(111)", "note": "Its cell has 45 Å², with an electrode strained by up to 3%.", "HSE06's edges on r²SCAN+rVV10's line-up": 2.29}, {"member": "Ru(0001)", "note": "Its cell has 45 Å², with an electrode strained by up to 3%.", "HSE06's edges on r²SCAN+rVV10's line-up": 2.09}]}, {"quantity": "the electron barrier at the top electrode, with the polarisation pointing away from it, in eV", "methods_and_checks": ["Each is a shorted, periodic stack at 0 K, relaxed in r²SCAN+rVV10 in VASP from one domain, with interfaces that the learned potential PET-MAD proposed. The other methods are single points on that structure. The electrodes are strained onto the film, by amounts and in cells that can differ between members. An alloy is one ordered arrangement. A stack with an electrode of pure Fe, Co or Ni has collinear spin, and any other has no spin, even if it's magnetic. A barrier is the distance from the Fermi level to the film's band edge, extrapolated to its outermost cations along the straight line of the electrostatic potential at its middle's atoms, whose slope is the field. In a polar (001) fluorite that line is fitted with a tail from each face, which falls to 31% a plane, so its field is the one that the middle would have without the faces' distortions. These ideal interfaces miss our marks against measured ones, which are rough, oxidised and full of defects. Our 52 barriers with HSE06's edges are a mean of 0.6 eV (28%) off, counting three that we couldn't calculate as wholly wrong, and their changes between electrodes 0.47 eV (94%), with 71% of signs right. In GaN the Fermi level always came out too near the valence band, by up to 1.2 eV. In our own tests, HSE06 in the whole stack differed from its edges alone by a mean of 0.15 eV, and by up to 0.7 (25%). An electrode twice as thick moved two stacks' barriers by up to 0.07 eV (3%), and Quantum ESPRESSO matched VASP's PBEsol barriers to a mean of 0.01 eV (under 1%). Faces of nearly the same energy can have very different barriers, and the search can miss a lower one. Between HfO₂, Hf₀.₅Zr₀.₅O₂ and ZrO₂ on one electrode, beyond the usual shift between those films, 30% of the barriers differed by over 0.25 eV (14% of their mean), and the worst by 2.5 eV, which can reverse the change on switching. So such a difference may come from the face that was found, and not from the film or electrode."], "members": [{"member": "Ir(111)", "note": "Its cell has 45 Å², with an electrode strained by up to 2%.", "r²SCAN+rVV10": 1.99, "PBEsol": 1.71, "LDA": 1.66, "RPBE": 1.77, "TASK": 2.38}, {"member": "Pt(111)", "note": "Its cell has 45 Å², with an electrode strained by up to 3%. It has doubts on a distorted electrode and the k-mesh.", "r²SCAN+rVV10": 2.06, "PBEsol": 1.79, "LDA": 1.74, "RPBE": 1.84, "TASK": 2.44}, {"member": "Rh(111)", "note": "Its cell has 45 Å², with an electrode strained by up to 3%.", "r²SCAN+rVV10": 1.86, "PBEsol": 1.61, "LDA": 1.57, "RPBE": 1.66, "TASK": 2.22}, {"member": "Ru(0001)", "note": "Its cell has 45 Å², with an electrode strained by up to 3%.", "r²SCAN+rVV10": 1.66, "PBEsol": 1.44, "LDA": 1.39, "RPBE": 1.49, "TASK": 2.0}], "agreement": {"margin": 0.05, "all methods": {"on_each_member's_sign": {"agree": 4, "disagree": 0}, "on_each_pair's_order": {"agree": 6, "disagree": 0}}, "PBEsol against r²SCAN+rVV10": {"on_each_member's_sign": {"agree": 4, "disagree": 0}, "on_each_pair's_order": {"agree": 6, "disagree": 0}, "mean_difference": -0.255, "mean_absolute_difference_as_percent_of_the_mean_size": 13.5, "mean_absolute_difference_in_changes_between_members_as_percent_of_their_mean_size": 15.0}, "LDA against r²SCAN+rVV10": {"on_each_member's_sign": {"agree": 4, "disagree": 0}, "on_each_pair's_order": {"agree": 6, "disagree": 0}, "mean_difference": -0.303, "mean_absolute_difference_as_percent_of_the_mean_size": 16.0, "mean_absolute_difference_in_changes_between_members_as_percent_of_their_mean_size": 15.8}, "RPBE against r²SCAN+rVV10": {"on_each_member's_sign": {"agree": 4, "disagree": 0}, "on_each_pair's_order": {"agree": 6, "disagree": 0}, "mean_difference": -0.203, "mean_absolute_difference_as_percent_of_the_mean_size": 10.7, "mean_absolute_difference_in_changes_between_members_as_percent_of_their_mean_size": 12.8}, "TASK against r²SCAN+rVV10": {"on_each_member's_sign": {"agree": 4, "disagree": 0}, "on_each_pair's_order": {"agree": 6, "disagree": 0}, "mean_difference": 0.367, "mean_absolute_difference_as_percent_of_the_mean_size": 19.4, "mean_absolute_difference_in_changes_between_members_as_percent_of_their_mean_size": 12.8}}}, {"quantity": "the upward polarisation in the film's middle, as a share of the bulk's at the same strain, after relaxing from the upward state", "methods_and_checks": ["Each is a shorted, periodic stack at 0 K, relaxed in r²SCAN+rVV10 in VASP from one domain, with interfaces that the learned potential PET-MAD proposed. The other methods are single points on that structure. The electrodes are strained onto the film, by amounts and in cells that can differ between members. An alloy is one ordered arrangement. A stack with an electrode of pure Fe, Co or Ni has collinear spin, and any other has no spin, even if it's magnetic. The barriers' changes on switching also miss our mark. Eight are a mean of 0.7 eV (130%) from measured ones, which is worse than guessing no change. SrRuO₃'s screening length on BaTiO₃ is 2.1 and 3.4 times two measured ones. An electrode twice as thick moved two stacks' changes by 0.05 eV (14 and 10%). Faces of nearly the same energy can have very different barriers, and the search can miss a lower one. Between HfO₂, Hf₀.₅Zr₀.₅O₂ and ZrO₂ on one electrode, beyond the usual shift between those films, 30% of the barriers differed by over 0.25 eV (14% of their mean), and the worst by 2.5 eV, which can reverse the change on switching. So such a difference may come from the face that was found, and not from the film or electrode."], "members": [{"member": "Ir(111)", "note": "Its cell has 45 Å², with an electrode strained by up to 2%.", "r²SCAN+rVV10": 0.9}, {"member": "Pt(111)", "note": "Its cell has 45 Å², with an electrode strained by up to 3%. It has doubts on a distorted electrode and the k-mesh.", "r²SCAN+rVV10": 0.94}, {"member": "Rh(111)", "note": "Its cell has 45 Å², with an electrode strained by up to 3%.", "r²SCAN+rVV10": 0.92}, {"member": "Ru(0001)", "note": "Its cell has 45 Å², with an electrode strained by up to 3%.", "r²SCAN+rVV10": 0.94}]}, {"quantity": "the downward polarisation in the film's middle, as a share of the bulk's at the same strain, after relaxing from the downward state", "methods_and_checks": ["Each is a shorted, periodic stack at 0 K, relaxed in r²SCAN+rVV10 in VASP from one domain, with interfaces that the learned potential PET-MAD proposed. The other methods are single points on that structure. The electrodes are strained onto the film, by amounts and in cells that can differ between members. An alloy is one ordered arrangement. A stack with an electrode of pure Fe, Co or Ni has collinear spin, and any other has no spin, even if it's magnetic. The barriers' changes on switching also miss our mark. Eight are a mean of 0.7 eV (130%) from measured ones, which is worse than guessing no change. SrRuO₃'s screening length on BaTiO₃ is 2.1 and 3.4 times two measured ones. An electrode twice as thick moved two stacks' changes by 0.05 eV (14 and 10%). Faces of nearly the same energy can have very different barriers, and the search can miss a lower one. Between HfO₂, Hf₀.₅Zr₀.₅O₂ and ZrO₂ on one electrode, beyond the usual shift between those films, 30% of the barriers differed by over 0.25 eV (14% of their mean), and the worst by 2.5 eV, which can reverse the change on switching. So such a difference may come from the face that was found, and not from the film or electrode."], "members": [{"member": "Ir(111)", "note": "Its cell has 45 Å², with an electrode strained by up to 2%.", "r²SCAN+rVV10": 1.06}, {"member": "Pt(111)", "note": "Its cell has 45 Å², with an electrode strained by up to 3%. It has doubts on a distorted electrode and the k-mesh.", "r²SCAN+rVV10": 1.06}, {"member": "Rh(111)", "note": "Its cell has 45 Å², with an electrode strained by up to 3%.", "r²SCAN+rVV10": 1.08}, {"member": "Ru(0001)", "note": "Its cell has 45 Å², with an electrode strained by up to 3%.", "r²SCAN+rVV10": 1.12}]}, {"quantity": "the top electrode's electron barrier with the polarisation pointing away from it, less that with it pointing towards it, in eV", "methods_and_checks": ["Each is a shorted, periodic stack at 0 K, relaxed in r²SCAN+rVV10 in VASP from one domain, with interfaces that the learned potential PET-MAD proposed. The other methods are single points on that structure. The electrodes are strained onto the film, by amounts and in cells that can differ between members. An alloy is one ordered arrangement. A stack with an electrode of pure Fe, Co or Ni has collinear spin, and any other has no spin, even if it's magnetic. A barrier is the distance from the Fermi level to the film's band edge, extrapolated to its outermost cations along the straight line of the electrostatic potential at its middle's atoms, whose slope is the field. In a polar (001) fluorite that line is fitted with a tail from each face, which falls to 31% a plane, so its field is the one that the middle would have without the faces' distortions. A cubic electrode on a perovskite starts from one registry in both polarities, and otherwise each polarity has its own lowest interfaces. A change in their bonding can outweigh the imperfect screening, and reverse the sign. The barriers' changes on switching also miss our mark. Eight are a mean of 0.7 eV (130%) from measured ones, which is worse than guessing no change. SrRuO₃'s screening length on BaTiO₃ is 2.1 and 3.4 times two measured ones. An electrode twice as thick moved two stacks' changes by 0.05 eV (14 and 10%). Faces of nearly the same energy can have very different barriers, and the search can miss a lower one. Between HfO₂, Hf₀.₅Zr₀.₅O₂ and ZrO₂ on one electrode, beyond the usual shift between those films, 30% of the barriers differed by over 0.25 eV (14% of their mean), and the worst by 2.5 eV, which can reverse the change on switching. So such a difference may come from the face that was found, and not from the film or electrode."], "members": [{"member": "Ir(111)", "note": "Its cell has 45 Å², with an electrode strained by up to 2%."}, {"member": "Pt(111)", "note": "Its cell has 45 Å², with an electrode strained by up to 3%. It has doubts on a distorted electrode and the k-mesh.", "r²SCAN+rVV10": -0.12, "PBEsol": -0.12, "LDA": -0.12, "RPBE": -0.13, "TASK": -0.15}, {"member": "Rh(111)", "note": "Its cell has 45 Å², with an electrode strained by up to 3%.", "r²SCAN+rVV10": 0.15, "PBEsol": 0.12, "LDA": 0.12, "RPBE": 0.11, "TASK": 0.16}, {"member": "Ru(0001)", "note": "Its cell has 45 Å², with an electrode strained by up to 3%.", "r²SCAN+rVV10": 0.04, "PBEsol": 0.04, "LDA": 0.04, "RPBE": 0.03, "TASK": 0.06}]}, {"quantity": "the top electrode's effective screening length, in Å", "methods_and_checks": ["Each is a shorted, periodic stack at 0 K, relaxed in r²SCAN+rVV10 in VASP from one domain, with interfaces that the learned potential PET-MAD proposed. The other methods are single points on that structure. The electrodes are strained onto the film, by amounts and in cells that can differ between members. An alloy is one ordered arrangement. A stack with an electrode of pure Fe, Co or Ni has collinear spin, and any other has no spin, even if it's magnetic. A barrier is the distance from the Fermi level to the film's band edge, extrapolated to its outermost cations along the straight line of the electrostatic potential at its middle's atoms, whose slope is the field. In a polar (001) fluorite that line is fitted with a tail from each face, which falls to 31% a plane, so its field is the one that the middle would have without the faces' distortions. The effective screening length is ε₀ times the barrier's change on switching, over the displacement field's. A cubic electrode on a perovskite starts from one registry in both polarities, and otherwise each polarity has its own lowest interfaces. A change in their bonding can outweigh the imperfect screening, and reverse the sign. The barriers' changes on switching also miss our mark. Eight are a mean of 0.7 eV (130%) from measured ones, which is worse than guessing no change. SrRuO₃'s screening length on BaTiO₃ is 2.1 and 3.4 times two measured ones. An electrode twice as thick moved two stacks' changes by 0.05 eV (14 and 10%). Faces of nearly the same energy can have very different barriers, and the search can miss a lower one. Between HfO₂, Hf₀.₅Zr₀.₅O₂ and ZrO₂ on one electrode, beyond the usual shift between those films, 30% of the barriers differed by over 0.25 eV (14% of their mean), and the worst by 2.5 eV, which can reverse the change on switching. So such a difference may come from the face that was found, and not from the film or electrode."], "members": [{"member": "Ir(111)", "note": "Its cell has 45 Å², with an electrode strained by up to 2%."}, {"member": "Pt(111)", "note": "Its cell has 45 Å², with an electrode strained by up to 3%. It has doubts on a distorted electrode and the k-mesh.", "r²SCAN+rVV10": -0.017}, {"member": "Rh(111)", "note": "Its cell has 45 Å², with an electrode strained by up to 3%.", "r²SCAN+rVV10": 0.021}, {"member": "Ru(0001)", "note": "Its cell has 45 Å², with an electrode strained by up to 3%.", "r²SCAN+rVV10": 0.006}]}, {"quantity": "the built-in voltage, as the top's electron barrier less the bottom's at no displacement field, in V", "methods_and_checks": ["Each is a shorted, periodic stack at 0 K, relaxed in r²SCAN+rVV10 in VASP from one domain, with interfaces that the learned potential PET-MAD proposed. The other methods are single points on that structure. The electrodes are strained onto the film, by amounts and in cells that can differ between members. An alloy is one ordered arrangement. A stack with an electrode of pure Fe, Co or Ni has collinear spin, and any other has no spin, even if it's magnetic. A barrier is the distance from the Fermi level to the film's band edge, extrapolated to its outermost cations along the straight line of the electrostatic potential at its middle's atoms, whose slope is the field. In a polar (001) fluorite that line is fitted with a tail from each face, which falls to 31% a plane, so its field is the one that the middle would have without the faces' distortions. The four built-in voltages that we checked against measurements were a mean of 1.3 V (about 190%) off, and two had the wrong sign. Faces of nearly the same energy can have very different barriers, and the search can miss a lower one. Between HfO₂, Hf₀.₅Zr₀.₅O₂ and ZrO₂ on one electrode, beyond the usual shift between those films, 30% of the barriers differed by over 0.25 eV (14% of their mean), and the worst by 2.5 eV, which can reverse the change on switching. So such a difference may come from the face that was found, and not from the film or electrode."], "members": [{"member": "Ir(111)", "note": "Its cell has 45 Å², with an electrode strained by up to 2%.", "r²SCAN+rVV10": -0.33, "PBEsol": -0.29, "RPBE": -0.3, "TASK": -0.38}, {"member": "Pt(111)", "note": "Its cell has 45 Å², with an electrode strained by up to 3%. It has doubts on a distorted electrode and the k-mesh.", "PBEsol": -0.2, "LDA": -0.19, "RPBE": -0.2, "TASK": -0.27}, {"member": "Rh(111)", "note": "Its cell has 45 Å², with an electrode strained by up to 3%.", "r²SCAN+rVV10": -0.29, "PBEsol": -0.26, "RPBE": -0.27, "TASK": -0.34}, {"member": "Ru(0001)", "note": "Its cell has 45 Å², with an electrode strained by up to 3%.", "r²SCAN+rVV10": -0.26, "PBEsol": -0.21, "LDA": -0.21, "TASK": -0.29}]}, {"quantity": "the energy polarised upwards less downwards, in J/m²", "methods_and_checks": ["Each is a shorted, periodic stack at 0 K, relaxed in r²SCAN+rVV10 in VASP from one domain, with interfaces that the learned potential PET-MAD proposed. The other methods are single points on that structure. The electrodes are strained onto the film, by amounts and in cells that can differ between members. An alloy is one ordered arrangement. A stack with an electrode of pure Fe, Co or Ni has collinear spin, and any other has no spin, even if it's magnetic. These energies have no measured values to be checked against. Faces of nearly the same energy can have very different barriers, and the search can miss a lower one. Between HfO₂, Hf₀.₅Zr₀.₅O₂ and ZrO₂ on one electrode, beyond the usual shift between those films, 30% of the barriers differed by over 0.25 eV (14% of their mean), and the worst by 2.5 eV, which can reverse the change on switching. So such a difference may come from the face that was found, and not from the film or electrode."]}, {"quantity": "the energy of the change, with the film polarised upwards, in eV for each atom or OH added, removed or replaced, against the gases' molecules", "methods_and_checks": ["Each is a shorted, periodic stack at 0 K, relaxed in r²SCAN+rVV10 in VASP from one domain, with interfaces that the learned potential PET-MAD proposed. The other methods are single points on that structure. The electrodes are strained onto the film, by amounts and in cells that can differ between members. An alloy is one ordered arrangement. A stack with an electrode of pure Fe, Co or Ni has collinear spin, and any other has no spin, even if it's magnetic. These energies have no measured values to be checked against. Faces of nearly the same energy can have very different barriers, and the search can miss a lower one. Between HfO₂, Hf₀.₅Zr₀.₅O₂ and ZrO₂ on one electrode, beyond the usual shift between those films, 30% of the barriers differed by over 0.25 eV (14% of their mean), and the worst by 2.5 eV, which can reverse the change on switching. So such a difference may come from the face that was found, and not from the film or electrode."], "members": [{"member": "Ir(111)", "note": "Its cell has 45 Å², with an electrode strained by up to 2%.", "r²SCAN+rVV10": 2.71, "PBEsol": 2.42, "LDA": 2.51, "RPBE": 2.62}, {"member": "Pt(111)", "note": "Its cell has 45 Å², with an electrode strained by up to 3%. It has doubts on a distorted electrode and the k-mesh.", "r²SCAN+rVV10": 3.43, "PBEsol": 3.19, "LDA": 3.3, "RPBE": 3.27}, {"member": "Rh(111)", "note": "Its cell has 45 Å², with an electrode strained by up to 3%.", "r²SCAN+rVV10": 2.42, "PBEsol": 2.13, "LDA": 2.19, "RPBE": 2.43}, {"member": "Ru(0001)", "note": "Its cell has 45 Å², with an electrode strained by up to 3%.", "r²SCAN+rVV10": 2.02, "PBEsol": 1.74, "LDA": 1.8, "RPBE": 2.0}], "agreement": {"margin": 0.05, "all methods": {"on_each_member's_sign": {"agree": 4, "disagree": 0}, "on_each_pair's_order": {"agree": 6, "disagree": 0}}, "PBEsol against r²SCAN+rVV10": {"on_each_member's_sign": {"agree": 4, "disagree": 0}, "on_each_pair's_order": {"agree": 6, "disagree": 0}, "mean_difference": -0.275, "mean_absolute_difference_as_percent_of_the_mean_size": 10.4, "mean_absolute_difference_in_changes_between_members_as_percent_of_their_mean_size": 3.5}, "LDA against r²SCAN+rVV10": {"on_each_member's_sign": {"agree": 4, "disagree": 0}, "on_each_pair's_order": {"agree": 6, "disagree": 0}, "mean_difference": -0.195, "mean_absolute_difference_as_percent_of_the_mean_size": 7.4, "mean_absolute_difference_in_changes_between_members_as_percent_of_their_mean_size": 7.1}, "RPBE against r²SCAN+rVV10": {"on_each_member's_sign": {"agree": 4, "disagree": 0}, "on_each_pair's_order": {"agree": 6, "disagree": 0}, "mean_difference": -0.065, "mean_absolute_difference_as_percent_of_the_mean_size": 2.6, "mean_absolute_difference_in_changes_between_members_as_percent_of_their_mean_size": 12.8}}}, {"quantity": "the energy of the change, with the film polarised downwards, in eV for each atom or OH added, removed or replaced, against the gases' molecules", "methods_and_checks": ["Each is a shorted, periodic stack at 0 K, relaxed in r²SCAN+rVV10 in VASP from one domain, with interfaces that the learned potential PET-MAD proposed. The other methods are single points on that structure. The electrodes are strained onto the film, by amounts and in cells that can differ between members. An alloy is one ordered arrangement. A stack with an electrode of pure Fe, Co or Ni has collinear spin, and any other has no spin, even if it's magnetic. These energies have no measured values to be checked against. Faces of nearly the same energy can have very different barriers, and the search can miss a lower one. Between HfO₂, Hf₀.₅Zr₀.₅O₂ and ZrO₂ on one electrode, beyond the usual shift between those films, 30% of the barriers differed by over 0.25 eV (14% of their mean), and the worst by 2.5 eV, which can reverse the change on switching. So such a difference may come from the face that was found, and not from the film or electrode."], "members": [{"member": "Ir(111)", "note": "Its cell has 45 Å², with an electrode strained by up to 2%.", "r²SCAN+rVV10": 2.65, "PBEsol": 2.38, "LDA": 2.48, "RPBE": 2.57}, {"member": "Pt(111)", "note": "Its cell has 45 Å², with an electrode strained by up to 3%. It has doubts on a distorted electrode and the k-mesh.", "r²SCAN+rVV10": 3.32, "PBEsol": 2.88, "LDA": 2.9, "RPBE": 3.4}, {"member": "Rh(111)", "note": "Its cell has 45 Å², with an electrode strained by up to 3%.", "r²SCAN+rVV10": 2.49, "PBEsol": 2.2, "LDA": 2.26, "RPBE": 2.49}, {"member": "Ru(0001)", "note": "Its cell has 45 Å², with an electrode strained by up to 3%.", "r²SCAN+rVV10": 2.38, "PBEsol": 2.11, "LDA": 2.19, "RPBE": 2.34}], "agreement": {"margin": 0.05, "all methods": {"on_each_member's_sign": {"agree": 4, "disagree": 0}, "on_each_pair's_order": {"agree": 6, "disagree": 0}}, "PBEsol against r²SCAN+rVV10": {"on_each_member's_sign": {"agree": 4, "disagree": 0}, "on_each_pair's_order": {"agree": 6, "disagree": 0}, "mean_difference": -0.318, "mean_absolute_difference_as_percent_of_the_mean_size": 11.7, "mean_absolute_difference_in_changes_between_members_as_percent_of_their_mean_size": 17.8}, "LDA against r²SCAN+rVV10": {"on_each_member's_sign": {"agree": 4, "disagree": 0}, "on_each_pair's_order": {"agree": 6, "disagree": 0}, "mean_difference": -0.253, "mean_absolute_difference_as_percent_of_the_mean_size": 9.3, "mean_absolute_difference_in_changes_between_members_as_percent_of_their_mean_size": 26.5}, "RPBE against r²SCAN+rVV10": {"on_each_member's_sign": {"agree": 4, "disagree": 0}, "on_each_pair's_order": {"agree": 6, "disagree": 0}, "mean_difference": -0.01, "mean_absolute_difference_as_percent_of_the_mean_size": 1.8, "mean_absolute_difference_in_changes_between_members_as_percent_of_their_mean_size": 17.4}}}]}